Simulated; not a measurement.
{"formula": "FeGa3", "space_group": "P4_2/mnm", "property": "dielectric response", "method": {"name": "r²SCAN perturbation theory, at 0 K", "program": "dft", "known_error": "In our tests against measurements, in r²SCAN, electronic permittivities over 5, in transition metals' compounds, were typically 16% too high (12 crystals), and static ones from 20 to 40 were 16% off (20, mostly measured at room temperature)."}, "notes": ["In our tests on crystals that have gaps under 1.5 eV and no Pb or Bi, the electronic permittivity was up to 40% off.", "The indices and the reflectance, at normal incidence, hold well below the gap and above the vibrations, and the polarisability is by Clausius and Mossotti's relation. A single permittivity is a mean over directions, and the single index and the reflectance follow from the mean electronic permittivity. The principal indices are listed lowest first, and the birefringence is their spread.", "Tensors have x along a and y in the plane of a and b, and a Born tensor is that of the atom at its site's listed position, with a row for each direction of the field. An element's sites are numbered in the structure's order.", "The listed frequencies are harmonic, at Γ and transverse, with each degenerate set given once. Stability away from Γ wasn't calculated.", "The remaining notes are on the crystal's structure and ground state.", "In an intermetallic compound, boride, carbide or silicide of a transition metal, the gap in r²SCAN can be too wide as well as too narrow."], "structure": {"cell": {"a": 6.185, "c": 6.495}, "sites": [["Fe", "4f", 0.157, 0.157, 0], ["Ga", "4c", 0, 0.5, 0], ["Ga", "8j", 0.3447, 0.3447, 0.2637]], "relaxed_in": "r²SCAN", "starting_structure": "a measured one from the Crystallography Open Database"}, "values": {"static_permittivity": 39.7, "electronic_permittivity": 22.3, "ionic_permittivity": 17.4, "refractive_index": 4.72, "principal_refractive_indices": [4.708, 4.723, 4.723], "birefringence": 0.015, "reflectance_below_the_gap": 0.423, "electronic_polarisability_Å3_per_formula_unit": 13.0, "static_permittivity_tensor": [[37.3, 0, 0], [0, 37.3, 0], [0, 0, 44.3]], "electronic_permittivity_tensor": [[22.3, 0, 0], [0, 22.3, 0], [0, 0, 22.2]], "born_charges_e": [{"site": "Fe", "mean": -7.17, "tensor": [[-7.23, -1.44, 0], [-1.44, -7.23, 0], [0, 0, -7.05]]}, {"site": "Ga1", "mean": 2.79, "tensor": [[2.31, -0.81, 0], [-0.68, 3.28, 0], [0, 0, 2.78]]}, {"site": "Ga2", "mean": 2.19, "tensor": [[2.22, 0.04, 0.76], [0.04, 2.22, 0.76], [0.61, 0.61, 2.13]]}], "infrared_active_frequencies_cm-1": [79, 107, 118, 166, 170, 174, 212, 240, 294, 309, 346], "permittivity_that_each_adds": [0.83, 3.99, 0.03, 0.01, 1.0, 1.73, 0.57, 2.61, 2.43, 2.41, 1.81], "other_optical_frequencies_cm-1": [67, 88, 90, 112, 119, 131, 143, 146, 152, 153, 169, 173, 189, 189, 230, 250, 270, 280, 294, 299, 336, 337], "highest_polar_longitudinal_frequency_cm-1": 380}, "measured": ["The measured highest infrared-active phonon that isn't an LO mode is 332 cm⁻¹, at 300 K, by infrared reflectance, on a single crystal (Martin et al., arXiv:2302.12137, 2023).", "A measured frequency includes anharmonicity, which a harmonic one leaves out, and a mode that the measurement doesn't see can lie higher.", "Measured: highest zone-centre phonon 332.5 cm⁻¹ (tetragonal, single crystal, 300 K, infrared reflectance).", "Measured: highest zone-centre phonon 331.8 cm⁻¹ (tetragonal, single crystal, 100 K, polarised micro-Raman)."], "ground_state": {"method": "r²SCAN", "program": "dft", "energy_above_hull_meV_per_atom": 0, "magnetic_order": "none"}, "notes_on_the_results": {"notes": ["Of the 17.4 that the ions add to the mean permittivity, 3.99 comes from the vibration at 107 cm⁻¹ (kinetic energy 91% Ga), 2.61 from that at 240 cm⁻¹ (72% Ga and 28% Fe) and 2.43 from that at 294 cm⁻¹ (56% Ga and 44% Fe). The lowest vibration that adds 0.1 or more is at 79 cm⁻¹ (100% Ga), and adds 0.83. The polar vibrations' mean frequency, weighted by what each adds and taken over inverse squares, is 158 cm⁻¹.", "The lowest optical vibration's kinetic energy is 100% Ga, and the highest one's 62% Fe and 38% Ga.", "The structure's symmetry forbids piezoelectricity."]}, "run_times": {"this_property": ["r²SCAN DFPT Γ-point phonons, permittivity and Born charges with their ground state (16 atoms, 5×5×5 k-mesh, 10×10×10 k-mesh for the field's response in a reduced basis): 8.2 min on 16 vCPUs (AMD EPYC)."]}}